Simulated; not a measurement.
{"series": "Permittivity and gap: Ruddlesden–Popper Sr₄Ti₃O₁₀ with n times 1 K for Sr and 1 Ta for Ti, in the lowest arrangement found, stress-free", "what_changes": "the share", "about": "These values are gathered from the members' own records, and the series may have further members that aren't given here. A pair of members is compared in the methods that have both. The methods disagree on it if two put it in opposite orders, each by more than any stated margin, and it's otherwise too close to tell if one is within that margin. Signs are counted likewise. A percentage is null where the mean size is within the margin. Agreement between methods doesn't show that they're right.", "quantities": [{"quantity": "1000 over the mean static permittivity", "methods_and_checks": [{"for": ["n = 0"], "about": "DFT in VASP at 0 K, in small ordered cells, from structures that the learned potential PET-MAD proposed. Each functional has its own relaxations. A ferroelectric cell's permittivity is that of one frozen domain. So a dopant or strain that makes it more polar can lower it here, and yet raise it at room temperature, by bringing the Curie point nearer. No such permittivity has a check against measurements. Of the checks against measurements that bear on such cells, r²SCAN+rVV10 passed 2 and missed 2, as the members' records say."}, {"for": ["n = 1 in 2 formula units, Sr₇KTi₅TaO₂₀", "n = 2 in 2 formula units, Sr₆K₂Ti₄Ta₂O₂₀"], "about": "DFT in VASP at 0 K, in small ordered cells, from structures that the learned potential PET-MAD proposed. Each functional has its own relaxations. A ferroelectric cell's permittivity is that of one frozen domain. So a dopant or strain that makes it more polar can lower it here, and yet raise it at room temperature, by bringing the Curie point nearer. No such permittivity has a check against measurements. Of the checks against measurements that bear on such cells, r²SCAN+rVV10 passed 2 and missed 3, as the members' records say. It missed the check of changes with doping and alloying. A doped cell is one arrangement in one shape of cell, either of which can decide the sign of a change."}], "members": [{"member": "n = 0", "note": "Its own record lists a doubt.", "r²SCAN+rVV10": 5.4, "PBEsol": 2.0, "LDA": 6.7}, {"member": "n = 1 in 2 formula units, Sr₇KTi₅TaO₂₀", "note": "By formal charges, its ions' shifts give a polarisation in µC/cm² of 7.7 in r²SCAN+rVV10, 8 in PBEsol and 7.2 in the LDA. Its own record lists a doubt.", "r²SCAN+rVV10": 13.2, "PBEsol": 10.4, "LDA": 14.4}, {"member": "n = 2 in 2 formula units, Sr₆K₂Ti₄Ta₂O₂₀", "note": "As the cell repeats, its added K and Ta atoms form endless sheets of sites under 4 Å apart. By formal charges, its ions' shifts give a polarisation in µC/cm² of 6.1 in r²SCAN+rVV10, 6.7 in PBEsol and 6.2 in the LDA. Its own record lists a doubt.", "r²SCAN+rVV10": 12.0, "PBEsol": 7.0, "LDA": 12.6}], "agreement": {"margin": 0.4, "all methods": {"on_each_member's_sign": {"agree": 3, "disagree": 0}, "on_each_pair's_order": {"agree": 3, "disagree": 0}}, "PBEsol against r²SCAN+rVV10": {"on_each_member's_sign": {"agree": 3, "disagree": 0}, "on_each_pair's_order": {"agree": 3, "disagree": 0}, "mean_difference": -3.73, "mean_absolute_difference_as_percent_of_the_mean_size": 36.6, "mean_absolute_difference_in_changes_between_members_as_percent_of_their_mean_size": 28.2}, "LDA against r²SCAN+rVV10": {"on_each_member's_sign": {"agree": 3, "disagree": 0}, "on_each_pair's_order": {"agree": 3, "disagree": 0}, "mean_difference": 1.03, "mean_absolute_difference_as_percent_of_the_mean_size": 10.1, "mean_absolute_difference_in_changes_between_members_as_percent_of_their_mean_size": 9.0}}}, {"quantity": "the permittivity between fields of ±1 MV/cm along the most polarisable axis", "methods_and_checks": [{"for": ["n = 0"], "about": "DFT in VASP at 0 K, in small ordered cells, from structures that the learned potential PET-MAD proposed. Each functional has its own relaxations. Of the checks against measurements that bear on such cells, r²SCAN+rVV10 passed none and missed 1, as the members' records say."}, {"for": ["n = 1 in 2 formula units, Sr₇KTi₅TaO₂₀", "n = 2 in 2 formula units, Sr₆K₂Ti₄Ta₂O₂₀"], "about": "DFT in VASP at 0 K, in small ordered cells, from structures that the learned potential PET-MAD proposed. Each functional has its own relaxations. Of the checks against measurements that bear on such cells, r²SCAN+rVV10 passed none and missed 1, as the members' records say. A doped cell is one arrangement in one shape of cell, either of which can decide the sign of a change."}], "members": [{"member": "n = 0", "note": "Its own record lists a doubt.", "r²SCAN+rVV10": 147.0, "PBEsol": 172.0, "LDA": 135.0}, {"member": "n = 1 in 2 formula units, Sr₇KTi₅TaO₂₀", "note": "Its own record lists a doubt.", "r²SCAN+rVV10": 93.3, "PBEsol": 112.0, "LDA": 86.2}, {"member": "n = 2 in 2 formula units, Sr₆K₂Ti₄Ta₂O₂₀", "note": "As the cell repeats, its added K and Ta atoms form endless sheets of sites under 4 Å apart. Its own record lists a doubt.", "r²SCAN+rVV10": 93.9, "PBEsol": 118.0, "LDA": 91.7}], "agreement": {"margin": 4.0, "all methods": {"on_each_member's_sign": {"agree": 3, "disagree": 0}, "on_each_pair's_order": {"agree": 2, "disagree": 0, "too_close_to_tell": 1}}, "PBEsol against r²SCAN+rVV10": {"on_each_member's_sign": {"agree": 3, "disagree": 0}, "on_each_pair's_order": {"agree": 2, "disagree": 0, "too_close_to_tell": 1}, "mean_difference": 22.6, "mean_absolute_difference_as_percent_of_the_mean_size": 20.3, "mean_absolute_difference_in_changes_between_members_as_percent_of_their_mean_size": 11.7}, "LDA against r²SCAN+rVV10": {"on_each_member's_sign": {"agree": 3, "disagree": 0}, "on_each_pair's_order": {"agree": 2, "disagree": 0, "too_close_to_tell": 1}, "mean_difference": -7.1, "mean_absolute_difference_as_percent_of_the_mean_size": 6.4, "mean_absolute_difference_in_changes_between_members_as_percent_of_their_mean_size": 18.2}}}, {"quantity": "the gap, in eV", "methods_and_checks": [{"for": ["n = 0"], "about": "DFT in VASP at 0 K, in small ordered cells, from structures that the learned potential PET-MAD proposed. Each functional has its own relaxations, but for the hybrids and any G₀W₀, which are on the r²SCAN+rVV10 structures. Of the checks against measurements that bear on such cells, HSE06 passed 1 and missed none, as the members' records say."}, {"for": ["n = 1 in 2 formula units, Sr₇KTi₅TaO₂₀", "n = 2 in 2 formula units, Sr₆K₂Ti₄Ta₂O₂₀"], "about": "DFT in VASP at 0 K, in small ordered cells, from structures that the learned potential PET-MAD proposed. Each functional has its own relaxations, but for the hybrids and any G₀W₀, which are on the r²SCAN+rVV10 structures. Of the checks against measurements that bear on such cells, HSE06 passed 1 and missed none, as the members' records say. A doped cell is one arrangement in one shape of cell, either of which can decide the sign of a change."}], "members": [{"member": "n = 0", "note": "Its own record lists a doubt.", "r²SCAN+rVV10": 2.27, "PBEsol": 1.87, "LDA": 1.88, "HSE06": 3.4, "dielectric-dependent hybrid": 3.45}, {"member": "n = 1 in 2 formula units, Sr₇KTi₅TaO₂₀", "note": "Its own record lists a doubt.", "r²SCAN+rVV10": 2.25, "PBEsol": 1.85, "LDA": 1.83, "HSE06": 3.37, "dielectric-dependent hybrid": 3.55}, {"member": "n = 2 in 2 formula units, Sr₆K₂Ti₄Ta₂O₂₀", "note": "As the cell repeats, its added K and Ta atoms form endless sheets of sites under 4 Å apart. Its own record lists a doubt.", "r²SCAN+rVV10": 2.48, "PBEsol": 2.06, "LDA": 2.07, "HSE06": 3.63, "dielectric-dependent hybrid": 3.87}], "agreement": {"margin": 0.02, "all methods": {"on_each_member's_sign": {"agree": 3, "disagree": 0}, "on_each_pair's_order": {"agree": 2, "disagree": 1}}, "PBEsol against r²SCAN+rVV10": {"on_each_member's_sign": {"agree": 3, "disagree": 0}, "on_each_pair's_order": {"agree": 2, "disagree": 0, "too_close_to_tell": 1}, "mean_difference": -0.407, "mean_absolute_difference_as_percent_of_the_mean_size": 17.4, "mean_absolute_difference_in_changes_between_members_as_percent_of_their_mean_size": 8.7}, "LDA against r²SCAN+rVV10": {"on_each_member's_sign": {"agree": 3, "disagree": 0}, "on_each_pair's_order": {"agree": 2, "disagree": 0, "too_close_to_tell": 1}, "mean_difference": -0.407, "mean_absolute_difference_as_percent_of_the_mean_size": 17.4, "mean_absolute_difference_in_changes_between_members_as_percent_of_their_mean_size": 13.0}, "HSE06 against r²SCAN+rVV10": {"on_each_member's_sign": {"agree": 3, "disagree": 0}, "on_each_pair's_order": {"agree": 2, "disagree": 0, "too_close_to_tell": 1}, "mean_difference": 1.13, "mean_absolute_difference_as_percent_of_the_mean_size": 48.6, "mean_absolute_difference_in_changes_between_members_as_percent_of_their_mean_size": 13.0}, "dielectric-dependent hybrid against r²SCAN+rVV10": {"on_each_member's_sign": {"agree": 3, "disagree": 0}, "on_each_pair's_order": {"agree": 2, "disagree": 0, "too_close_to_tell": 1}, "mean_difference": 1.29, "mean_absolute_difference_as_percent_of_the_mean_size": 55.3, "mean_absolute_difference_in_changes_between_members_as_percent_of_their_mean_size": 91.3}}}]}